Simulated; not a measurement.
{"formula": "CeOs4P12", "space_group": "Im-3", "property": "electric field gradients and quadrupole couplings", "method": {"name": "r²SCAN", "program": "dft", "known_error": "These runs use the DFT code's usual PAW data, as the ground state did."}, "notes": ["The gradients are for atoms at rest. Vzz is the tensor's principal value of largest size. A coupling is the size of eQVzz/h, for the isotope's tabulated quadrupole moment Q (Stone, IAEA, INDC(NDS)-0833, 2021).", "Spin–orbit coupling is left out, which can move the gradients at and beside Ce and Os. In our tests it moved some heavy elements' by next to nothing, and Bi's in Bi₂Se₃ by over half.", "We haven't compared a gradient at Os with measurement, so the known error doesn't cover it.", "The gradients are those of the magnetic state, whose order, uneven filling of the orbitals or slight distortion can give a site a gradient or an asymmetry that the structure's symmetry forbids. Where it makes a site's atoms differ, the largest is given. An NQR line leaves out the hyperfine field of that order, which would split it.", "The remaining notes are on the crystal's structure and ground state.", "r²SCAN leaves the 4f electron of trivalent Ce at the Fermi level, which can make an insulator a metal. A partly filled 4f shell has several states in r²SCAN, and a calculation can end in one that is up to 0.1 eV per atom above the lowest.", "In our tests on intermetallic compounds and pnictides of trivalent Ce, HSE06 closed so narrow a gap in about half, and widened it in most others. So the gap in r²SCAN can be too wide as well as too narrow, and the crystal may be a metal.", "r²SCAN can choose the wrong magnetic order, or give one to a crystal that really has none."], "caution": "The crystal's structure or ground state is in some doubt; see the notes after the results.", "values": {"sites": {"Ce": {"Vzz_1e21_V_per_m2": 0.0}, "Os": {"Vzz_1e21_V_per_m2": 16.0, "asymmetry": 0.0, "Vzz_axis": "along ⟨111⟩", "isotope": "189Os", "quadrupole_coupling_size_MHz": 332, "highest_NQR_line_MHz": 166}, "P": {"Vzz_1e21_V_per_m2": -6.14, "asymmetry": 0.5}}}, "structure": {"cell": {"a": 8.09}, "sites": [["Ce", "2a", 0, 0, 0], ["Os", "8c", 0.25, 0.25, 0.25], ["P", "24g", 0, 0.1432, 0.3557]], "relaxed_in": "r²SCAN", "starting_structure": "a calculated one from the Materials Project"}, "ground_state": {"method": "r²SCAN", "program": "dft", "energy_above_hull_meV_per_atom": 0, "magnetic_order": "antiferromagnetic"}, "notes_on_the_results": {"notes": ["Among the atoms of Os, Vzz lies along 4 different directions.", "By Löwdin's projections in the DFT code, Os's d orbitals hold 7.19 electrons, and dxy + dx²−y² − (dxz + dyz)/2 − dz² is +0.02, with z along the axis of Vzz. These counts move charge from anions to cations, so they compare only between sites with like neighbours, and to about 0.03 electron. A positive imbalance makes Vzz more positive, but uneven p orbitals, which aren't counted, often outweigh it.", "The remaining notes are on the crystal's structure and ground state.", "The ground state's band edges weren't searched for again with spin–orbit coupling, so its gap with that may be too wide."]}, "run_times": {"this_property": ["r²SCAN single point with electric field gradients (34 atoms, 108 k-points, spin-polarised): 1.8 min on 4 vCPUs (Intel Xeon).", "r²SCAN single point (34 atoms, 108 k-points, spin-polarised): 30 s on 16 vCPUs (AMD EPYC).", "Together these used 15 vCPU-minutes."]}}